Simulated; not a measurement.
{"formula": "CaMg3Cu", "space_group": "Cmmm", "property": "relaxed structure and formation energy", "method": {"name": "r²SCAN", "program": "dft", "known_error": "On alloys and other crystals with few anions or none in our tests, it missed measured formation enthalpies by 0.05 eV per atom and volumes by 1.5% on average. Its competing phases and elements may have used any of our builds. Put on one zero, their energies agreed within 0.13 meV per atom in nine of ten, but about one magnetic run in fifty ended in another state."}, "notes": ["The hull is built from a list of measured and predicted phases of these elements, in the same method. Most of those were relaxed by a learned potential and then loosely by DFT, which in a few left the potential's cell as it was.", "In our tests the cohesive energies of 22 transition metals missed by 0.4 eV per atom on average, and a compound carries its elements' errors in proportion.", "The states at the Fermi level are averaged over about 0.1 eV.", "A label such as Mg1 counts that element's sites, in the structure's order.", "The formation energy is relative to fcc Ca, hcp Mg and fcc Cu.", "Our list of phases has no other structure of this formula, so none was compared."], "structure": {"cell": {"a": 8.552, "b": 12.638, "c": 4.254}, "sites": [["Ca", "4i", 0, 0.2919, 0], ["Mg", "2a", 0, 0, 0], ["Mg", "2c", 0.5, 0, 0.5], ["Mg", "8q", 0.1961, 0.1233, 0.5], ["Cu", "4g", 0.3127, 0, 0]], "relaxed_in": "r²SCAN", "before_relaxation": {"source": "a calculated one from the Alexandria database", "space_group": "Cmmm", "cell": {"a": 8.95, "b": 12.972, "c": 4.011}, "sites": [["Ca", "4i", 0, 0.2914, 0], ["Mg", "2a", 0, 0, 0], ["Mg", "2c", 0.5, 0, 0.5], ["Mg", "8q", 0.1993, 0.1268, 0.5], ["Cu", "4g", 0.3041, 0, 0]]}}, "values": {"formation_energy_eV_per_atom": -0.096, "energy_above_hull_meV_per_atom": 28, "cohesive_energy_eV_per_atom": 2.32, "band_gap_eV": 0.0, "states_at_fermi_level_per_eV_per_atom": 0.45, "unenhanced_sommerfeld_coefficient_mJ_per_K2_per_mol_of_atoms": 1.06, "density_g_per_cm3": 2.55, "volume_Å3_per_atom": 22.99, "magnetic_order": "none", "dimensions_of_bonding": 3, "is_polar": false, "nearest_neighbours_Å": {"Mg–Cu": 2.66, "Ca–Cu": 3.08}, "neighbours": {"Ca": "2 Cu at 3.08 Å and 11 Mg at 3.38 to 3.69 Å", "Mg1": "2 Cu at 2.67 Å (180° apart), 8 Mg at 3.12 Å and 2 Ca at 3.69 Å [cuboctahedron]", "Mg2": "4 Cu at 2.66 Å, 4 Mg at 3.03 Å and 4 Ca at 3.38 Å [distorted icosahedron]", "Mg3": "2 Cu at 2.82 Å, 6 Mg at 3.03 to 3.35 Å and 4 Ca (2 at 3.45 and 2 at 3.53 Å)", "Cu": "7 Mg (2 at 2.66, 1 at 2.67 and 4 at 2.82 Å), 2 Ca at 3.08 Å and 1 Cu at 3.20 Å"}, "lowest_mixture_of_other_formulas": [{"formula": "CaMg2", "space_group": "P6_3/mmc", "share_of_atoms": 0.6, "formation_energy_eV_per_atom": -0.131, "structure_is_from": "the Materials Project"}, {"formula": "MgCu2", "space_group": "Fd-3m", "share_of_atoms": 0.2, "formation_energy_eV_per_atom": -0.126, "structure_is_from": "the Materials Project"}, {"formula": "Mg2Cu", "space_group": "Fddd", "share_of_atoms": 0.2, "formation_energy_eV_per_atom": -0.095, "structure_is_from": "the Materials Project"}], "energy_above_that_mixture_meV_per_atom": 28}, "notes_on_the_results": {"notes": ["DFT reaches this structure both by itself and after a learned potential has taken the relaxation's first steps. No distortion of lower symmetry was looked for, except any that an order of spins or orbitals brings, so the crystal may be unstable against one.", "The relaxed crystal is itself among the listed phases, one from Alexandria.", "No moments survive from a start with parallel spins."]}, "run_times": {"relaxation_and_ground_state": ["The learned potential PET-MAD, first guess at the structure, which DFT may not use (10 atoms): 16 s on 4 vCPUs (AMD EPYC).", "r²SCAN single point, 5 runs (10 atoms): from 10 s (144 k-points, light settings) to 22 s (384 k-points) on 4 vCPUs, summing to 83 s.", "r²SCAN relaxation, 3 runs (10 atoms): from 9 s (144 k-points, 5 steps) to 12 s (384 k-points, 4 steps) on 16 vCPUs (AMD EPYC), summing to 32 s.", "r²SCAN relaxation (10 atoms, 72 k-points, 4 steps): 15 s on 4 vCPUs (AMD EPYC).", "r²SCAN single point with band energies (10 atoms, 225 k-points, bands at 168 k-points): 9 s on 16 vCPUs (AMD EPYC).", "Together these used 19 vCPU-minutes."]}}